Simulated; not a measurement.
{"formula": "Mn7SiO12", "space_group": "I4_1/acd", "property": "relaxed structure and ground state", "method": {"name": "revPBE", "program": "dft", "in_general": "The crystal is relaxed with density functional theory in a plane-wave PAW code, using revPBE, a GGA functional, with spin. DFT starts from a learned potential's guess (PET-MAD or PET-OMat) where that lies near the starting structure, and from the starting structure too where the guess goes far. A few collinear magnetic orders are tried wherever a moment survives, and the relaxation keeps the starting symmetry unless such an order lowers it. All this is at 0 K, for perfectly ordered crystals, without zero-point energy, spin–orbit coupling, a Hubbard U or long-range dispersion forces."}, "values": {"volume_Å3_per_atom": 10.87, "density_g_per_cm3": 4.62, "formation_energy_eV_per_atom": -1.69, "band_gap_eV": 0.19, "least_direct_gap_eV": 0.21, "magnetic_order": "antiferromagnetic", "net_spin_moment_μB_per_formula_unit": 0.0, "largest_atomic_spin_moment_μB": 3.92}, "structure": {"origin_choice": 2, "cell": {"a": 9.609, "c": 18.842}, "sites": [["Mn", "8b", 0, 0.25, 0.125], ["Mn", "16c", 0, 0, 0], ["Mn", "16e", 0.0367, 0, 0.25], ["Mn", "16f", 0.2308, 0.4808, 0.125], ["Si", "8a", 0, 0.25, 0.375], ["O", "32g", 0.0715, 0.1306, 0.9257], ["O", "32g", 0.0956, 0.1007, 0.6926], ["O", "32g", 0.1479, 0.0679, 0.0558]], "relaxed_in": "revPBE", "starting_structure": "a measured one from the Crystallography Open Database", "before_relaxation": {"space_group": "I4_1/acd", "origin_choice": 2, "cell": {"a": 9.427, "c": 18.695}, "sites": [["Mn", "8b", 0, 0.25, 0.125], ["Mn", "16c", 0, 0, 0], ["Mn", "16e", 0.0337, 0, 0.25], ["Mn", "16f", 0.2326, 0.4826, 0.125], ["Si", "8a", 0, 0.25, 0.375], ["O", "32g", 0.078, 0.134, 0.9254], ["O", "32g", 0.105, 0.1003, 0.6961], ["O", "32g", 0.1452, 0.0734, 0.0568]]}}, "measured": ["Measured at an unlisted temperature: a = 9.427 Å and c = 18.695 Å (Miletich et al., Physics and Chemistry of Minerals, 1998; COD 9006542). The relaxed volume is 4.7% larger. In the measured cell, the relaxed fractional coordinates put every atom within 0.11 Å of its measured place."], "notes_on_the_results": {"notes": ["Relaxed Mn₇SiO₁₂: space group I4_1/acd, 80 atoms in the primitive cell, 10.87 Å³ per atom, 4.62 g/cm³", "Neighbours: Mn1 has 8 O (4 at 2.13 and 4 at 2.60 Å). Mn2, Mn3 and Mn4 have 6 O (4 at 1.88 to 2.00 and 2 at 2.31 to 2.35 Å). Si has 4 O at 1.64 Å [SiO₄ tetrahedron]. O1 has 1 Si at 1.64 Å and 3 Mn (1 at 2.00, 1 at 2.31 and 1 at 2.35 Å). O2 has 4 Mn at 1.93 to 2.33 Å. O3 has 4 Mn (3 at 1.88 to 2.00 and 1 at 2.60 Å). The shortest Mn–Mn distance is 3.14 Å and Mn–Si 3.36 Å.", "Formation energy: −1.690 eV per atom, from α-Mn (space group I-43m, taken as ferrimagnetic, unlike the real metal), Si (space group Fd-3m) and O₂ molecules.", "Magnetism: antiferromagnetic, with no net moment. Spins are parallel out to 3.16 Å, and opposed in half of the Mn2–Mn4 pairs at 3.24 Å and in half of the Mn3–Mn4 pairs at 3.25 Å. The moments within atomic spheres, whose radii are about 0.4 of each atom's shortest bond and so grow with it, are Mn1 ±3.92; Mn2 ±3.12; Mn3 ±3.29 and ±3.13; Mn4 ±3.24; O1 ±0.08 and 0.00; O2 ±0.03 μB.", "This is the lowest state found from 84 collinear starts. On the structure relaxed from parallel spins, rougher runs with fewer k-points give the states these energies in meV per Mn, by the share of pairs that are opposed: this order (none of Mn1–Mn4 at 3.13 Å, none of Mn2–Mn3 at 3.15 Å, half of Mn2–Mn4 at 3.25 Å, half at 3.52 Å and none of Mn4–Mn4 at 4.75 Å), −6.7; none of Mn1–Mn4 at 3.13 Å, none of Mn2–Mn3 at 3.15 Å, half of Mn2–Mn4 at 3.25 Å, half at 3.52 Å and all of Mn4–Mn4 at 4.75 Å, −5.2; 1/4 of Mn1–Mn4 at 3.13 Å, none of Mn2–Mn3 at 3.15 Å, 1/4 of Mn2–Mn4 at 3.25 Å, 1/4 at 3.52 Å and half of Mn4–Mn4 at 4.75 Å, −4.8; parallel, 0; all of Mn1–Mn4 at 3.13 Å, half of Mn2–Mn3 at 3.15 Å, half of Mn2–Mn4 at 3.25 Å, half at 3.52 Å and none of Mn4–Mn4 at 4.75 Å, +3.2. With each relaxed and with the full k-points, this state lies 12.5 meV per Mn below parallel spins. The list leaves out further states, from −4.6 up.", "This order shifts atoms by up to 0.06 Å, which is averaged out in the structure above. Before that averaging, half of Mn1 has 8 O (4 at 2.12 to 2.13 and 4 at 2.54 to 2.67 Å) and half has 8 O (4 at 2.12 to 2.14 and 4 at 2.59 to 2.62 Å); Mn2 has 6 O (4 at 1.87 to 2.00 and 2 at 2.31 to 2.34 Å); half of Mn3 has 6 O (4 at 1.92 to 2.00 and 2 at 2.35 to 2.36 Å) and half has 6 O (2 at 1.94, 2 at 2.01 and 2 at 2.35 Å).", "Band gap (revPBE): 0.19 eV, indirect, from the zone-boundary point k = (0.5, 0.5, 0) to a point near k = (0.29, 0.29, 0.08). At their nearest, the two edges' k-points lie 0.19 Å⁻¹ apart. The least direct gap is 0.21 eV, at the zone-boundary point k = (0.5, 0.5, 0). Here k is in the reciprocal axes of the conventional cell."]}, "run_times": {"this_calculation": ["The learned potential PET-OMat, first guess at the structure, which DFT may not use (80 atoms): 14 s on 4 vCPUs (AMD EPYC).", "revPBE single point, 91 runs (spin-polarised): from 14 s (80 atoms, 16 k-points) to 2.8 min (80 atoms, 4×4×4 k-mesh) on 16 vCPUs, summing to 60 min.", "revPBE relaxation, 4 runs (80 atoms, spin-polarised): from 57 s (3×3×3 k-mesh, 7 steps) to 5.3 min (75 k-points, 7 steps) on 16 vCPUs, summing to 12 min.", "revPBE single point with band energies, 3 runs (80 atoms, 4×4×4 k-mesh, spin-polarised): from 3.5 min (bands at 11 k-points) to 7.0 min (bands at 44 k-points) on 16 vCPUs (Intel Xeon), summing to 16 min.", "Together these used 23 vCPU-hours."]}}